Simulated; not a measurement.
{"series": "Core levels after adsorption of SiMeCl3 on Ru(0001)", "what_changes": "how the surface is ended", "about": "These values are gathered from the members' own records, and the series may have further members that aren't given here. A pair of members is compared in the methods that have both. The methods disagree on it if two put it in opposite orders, each by more than any stated margin, and it's otherwise too close to tell if one is within that margin. Signs are counted likewise. A percentage is null where the mean size is within the margin. Agreement between methods doesn't show that they're right.", "quantities": [{"quantity": "Si 2p3/2 binding energy from the Fermi level, in eV", "methods_and_checks": ["Plane-wave PAW DFT in VASP 6.6.1, as the difference of total energies with and without a core hole, corrected on a surface for the hole's periodic images. Each functional takes the same structure, which r²SCAN+rVV10 in our DFT code relaxed, mostly from a learned potential's proposal. Each element's binding energies are tied to one measured line, so the functionals' agreement on their size shows little, and it's their changes between members that test them. The runs have a frozen core, and on our test molecules r²SCAN's 2p shifts of Al, Si, P and S were on average 6 to 7% larger than all-electron PySCF's, by up to 0.6 eV, and some metals' were off by as large a share or more. A small shift whose initial- and final-state parts nearly cancel can be off by a larger one. A member with unlike atoms of an element gives the sort that its note names. Unless the quantity names an element, that atom can be of another element from one member to the next, as the one that binds comes first. Outside metals each face has its own zero, its vacuum level, so a change of binding energy between faces includes that of their potentials, and spectra wouldn't show it as it stands. Members can differ in their site and coverage, and their own records have the known errors."], "members": [{"member": "bare Ru(0001)", "note": "2p3/2 of Si in SiMeCl3, bonded to C and 3 Cl; its sort is unchecked against measurements", "r²SCAN": 102.9, "RPBE": 102.65, "PBEsol": 102.59}, {"member": "Ru(0001), with a quarter layer of O in hcp hollows (2×2)", "note": "2p3/2 of Si in SiMeCl3, bonded to C and 3 Cl; its sort is unchecked against measurements", "r²SCAN": 102.83, "RPBE": 102.64, "PBEsol": 102.56}], "agreement": {"margin": 0.1, "all methods": {"on_each_member's_sign": {"agree": 2, "disagree": 0}, "on_each_pair's_order": {"agree": 0, "disagree": 0, "too_close_to_tell": 1}}, "RPBE against r²SCAN": {"on_each_member's_sign": {"agree": 2, "disagree": 0}, "on_each_pair's_order": {"agree": 0, "disagree": 0, "too_close_to_tell": 1}, "mean_difference": -0.22, "mean_absolute_difference_as_percent_of_the_mean_size": 0.2, "mean_absolute_difference_in_changes_between_members_as_percent_of_their_mean_size": null}, "PBEsol against r²SCAN": {"on_each_member's_sign": {"agree": 2, "disagree": 0}, "on_each_pair's_order": {"agree": 0, "disagree": 0, "too_close_to_tell": 1}, "mean_difference": -0.29, "mean_absolute_difference_as_percent_of_the_mean_size": 0.3, "mean_absolute_difference_in_changes_between_members_as_percent_of_their_mean_size": null}}}, {"quantity": "shift from free SiMeCl3's Si bonded to C and 3 Cl, in eV", "methods_and_checks": ["Plane-wave PAW DFT in VASP 6.6.1, as the difference of total energies with and without a core hole, corrected on a surface for the hole's periodic images. Each functional takes the same structure, which r²SCAN+rVV10 in our DFT code relaxed, mostly from a learned potential's proposal. Each element's binding energies are tied to one measured line, so the functionals' agreement on their size shows little, and it's their changes between members that test them. The runs have a frozen core, and on our test molecules r²SCAN's 2p shifts of Al, Si, P and S were on average 6 to 7% larger than all-electron PySCF's, by up to 0.6 eV, and some metals' were off by as large a share or more. A small shift whose initial- and final-state parts nearly cancel can be off by a larger one. A member with unlike atoms of an element gives the sort that its note names. Unless the quantity names an element, that atom can be of another element from one member to the next, as the one that binds comes first. Outside metals each face has its own zero, its vacuum level, so a change of binding energy between faces includes that of their potentials, and spectra wouldn't show it as it stands. Members can differ in their site and coverage, and their own records have the known errors."], "members": [{"member": "bare Ru(0001)", "note": "2p3/2 of Si in SiMeCl3, bonded to C and 3 Cl; counted from free SiMeCl3's Si bonded to C and 3 Cl; its sort is unchecked against measurements", "r²SCAN": -1.21, "RPBE": -1.41, "PBEsol": -1.24}, {"member": "Ru(0001), with a quarter layer of O in hcp hollows (2×2)", "note": "2p3/2 of Si in SiMeCl3, bonded to C and 3 Cl; counted from free SiMeCl3's Si bonded to C and 3 Cl; its sort is unchecked against measurements", "r²SCAN": -1.12, "RPBE": -1.27, "PBEsol": -1.15}], "agreement": {"margin": 0.1, "all methods": {"on_each_member's_sign": {"agree": 2, "disagree": 0}, "on_each_pair's_order": {"agree": 0, "disagree": 0, "too_close_to_tell": 1}}, "RPBE against r²SCAN": {"on_each_member's_sign": {"agree": 2, "disagree": 0}, "on_each_pair's_order": {"agree": 0, "disagree": 0, "too_close_to_tell": 1}, "mean_difference": -0.175, "mean_absolute_difference_as_percent_of_the_mean_size": 15.0, "mean_absolute_difference_in_changes_between_members_as_percent_of_their_mean_size": null}, "PBEsol against r²SCAN": {"on_each_member's_sign": {"agree": 2, "disagree": 0}, "on_each_pair's_order": {"agree": 0, "disagree": 0, "too_close_to_tell": 1}, "mean_difference": -0.03, "mean_absolute_difference_as_percent_of_the_mean_size": 2.6, "mean_absolute_difference_in_changes_between_members_as_percent_of_their_mean_size": null}}}, {"quantity": "Cl 2p3/2 binding energy from the Fermi level, in eV", "methods_and_checks": ["Plane-wave PAW DFT in VASP 6.6.1, as the difference of total energies with and without a core hole, corrected on a surface for the hole's periodic images. Each functional takes the same structure, which r²SCAN+rVV10 in our DFT code relaxed, mostly from a learned potential's proposal. Each element's binding energies are tied to one measured line, so the functionals' agreement on their size shows little, and it's their changes between members that test them. The runs have a frozen core, and on our test molecules r²SCAN's 2p shifts of Al, Si, P and S were on average 6 to 7% larger than all-electron PySCF's, by up to 0.6 eV, and some metals' were off by as large a share or more. A small shift whose initial- and final-state parts nearly cancel can be off by a larger one. A member with unlike atoms of an element gives the sort that its note names. Unless the quantity names an element, that atom can be of another element from one member to the next, as the one that binds comes first. Outside metals each face has its own zero, its vacuum level, so a change of binding energy between faces includes that of their potentials, and spectra wouldn't show it as it stands. Members can differ in their site and coverage, and their own records have the known errors."], "members": [{"member": "bare Ru(0001)", "note": "2p3/2 of Cl in SiMeCl3, bonded to Si, and to Ru of the surface; its sort is unchecked against measurements", "r²SCAN": 200.43, "RPBE": 200.33, "PBEsol": 200.26}, {"member": "Ru(0001), with a quarter layer of O in hcp hollows (2×2)", "note": "2p3/2 of Cl in SiMeCl3, bonded to Si, and to Ru of the surface; its sort is unchecked against measurements", "r²SCAN": 200.03, "RPBE": 199.99, "PBEsol": 199.92}], "agreement": {"margin": 0.1, "all methods": {"on_each_member's_sign": {"agree": 2, "disagree": 0}, "on_each_pair's_order": {"agree": 1, "disagree": 0}}, "RPBE against r²SCAN": {"on_each_member's_sign": {"agree": 2, "disagree": 0}, "on_each_pair's_order": {"agree": 1, "disagree": 0}, "mean_difference": -0.07, "mean_absolute_difference_as_percent_of_the_mean_size": 0.0, "mean_absolute_difference_in_changes_between_members_as_percent_of_their_mean_size": 15.0}, "PBEsol against r²SCAN": {"on_each_member's_sign": {"agree": 2, "disagree": 0}, "on_each_pair's_order": {"agree": 1, "disagree": 0}, "mean_difference": -0.14, "mean_absolute_difference_as_percent_of_the_mean_size": 0.1, "mean_absolute_difference_in_changes_between_members_as_percent_of_their_mean_size": 15.0}}}, {"quantity": "shift from free SiMeCl3's Cl bonded to Si, in eV", "methods_and_checks": ["Plane-wave PAW DFT in VASP 6.6.1, as the difference of total energies with and without a core hole, corrected on a surface for the hole's periodic images. Each functional takes the same structure, which r²SCAN+rVV10 in our DFT code relaxed, mostly from a learned potential's proposal. Each element's binding energies are tied to one measured line, so the functionals' agreement on their size shows little, and it's their changes between members that test them. The runs have a frozen core, and on our test molecules r²SCAN's 2p shifts of Al, Si, P and S were on average 6 to 7% larger than all-electron PySCF's, by up to 0.6 eV, and some metals' were off by as large a share or more. A small shift whose initial- and final-state parts nearly cancel can be off by a larger one. A member with unlike atoms of an element gives the sort that its note names. Unless the quantity names an element, that atom can be of another element from one member to the next, as the one that binds comes first. Outside metals each face has its own zero, its vacuum level, so a change of binding energy between faces includes that of their potentials, and spectra wouldn't show it as it stands. Members can differ in their site and coverage, and their own records have the known errors."], "members": [{"member": "bare Ru(0001)", "note": "2p3/2 of Cl in SiMeCl3, bonded to Si, and to Ru of the surface; counted from free SiMeCl3's Cl bonded to Si; its sort is unchecked against measurements", "r²SCAN": -0.8, "RPBE": -0.98, "PBEsol": -0.83}, {"member": "Ru(0001), with a quarter layer of O in hcp hollows (2×2)", "note": "2p3/2 of Cl in SiMeCl3, bonded to Si, and to Ru of the surface; counted from free SiMeCl3's Cl bonded to Si; its sort is unchecked against measurements", "r²SCAN": -1.03, "RPBE": -1.17, "PBEsol": -1.04}], "agreement": {"margin": 0.1, "all methods": {"on_each_member's_sign": {"agree": 2, "disagree": 0}, "on_each_pair's_order": {"agree": 1, "disagree": 0}}, "RPBE against r²SCAN": {"on_each_member's_sign": {"agree": 2, "disagree": 0}, "on_each_pair's_order": {"agree": 1, "disagree": 0}, "mean_difference": -0.16, "mean_absolute_difference_as_percent_of_the_mean_size": 17.5, "mean_absolute_difference_in_changes_between_members_as_percent_of_their_mean_size": 17.4}, "PBEsol against r²SCAN": {"on_each_member's_sign": {"agree": 2, "disagree": 0}, "on_each_pair's_order": {"agree": 1, "disagree": 0}, "mean_difference": -0.02, "mean_absolute_difference_as_percent_of_the_mean_size": 2.2, "mean_absolute_difference_in_changes_between_members_as_percent_of_their_mean_size": 8.7}}}, {"quantity": "C 1s binding energy from the Fermi level, in eV", "methods_and_checks": ["Plane-wave PAW DFT in VASP 6.6.1, as the difference of total energies with and without a core hole, corrected on a surface for the hole's periodic images. Each functional takes the same structure, which r²SCAN+rVV10 in our DFT code relaxed, mostly from a learned potential's proposal. Each element's binding energies are tied to one measured line, so the functionals' agreement on their size shows little, and it's their changes between members that test them. The runs have a frozen core, and on our test molecules r²SCAN's 2p shifts of Al, Si, P and S were on average 6 to 7% larger than all-electron PySCF's, by up to 0.6 eV, and some metals' were off by as large a share or more. A small shift whose initial- and final-state parts nearly cancel can be off by a larger one. A member with unlike atoms of an element gives the sort that its note names. Unless the quantity names an element, that atom can be of another element from one member to the next, as the one that binds comes first. Outside metals each face has its own zero, its vacuum level, so a change of binding energy between faces includes that of their potentials, and spectra wouldn't show it as it stands. Members can differ in their site and coverage, and their own records have the known errors."], "members": [{"member": "bare Ru(0001)", "note": "1s of C in SiMeCl3, bonded to 3 H and Si; its sort is unchecked against measurements", "r²SCAN": 284.77, "RPBE": 284.74, "PBEsol": 284.64}, {"member": "Ru(0001), with a quarter layer of O in hcp hollows (2×2)", "note": "1s of C in SiMeCl3, bonded to 3 H and Si; its sort is unchecked against measurements", "r²SCAN": 284.75, "RPBE": 284.81, "PBEsol": 284.68}], "agreement": {"margin": 0.1, "all methods": {"on_each_member's_sign": {"agree": 2, "disagree": 0}, "on_each_pair's_order": {"agree": 0, "disagree": 0, "too_close_to_tell": 1}}, "RPBE against r²SCAN": {"on_each_member's_sign": {"agree": 2, "disagree": 0}, "on_each_pair's_order": {"agree": 0, "disagree": 0, "too_close_to_tell": 1}, "mean_difference": 0.015, "mean_absolute_difference_as_percent_of_the_mean_size": 0.0, "mean_absolute_difference_in_changes_between_members_as_percent_of_their_mean_size": null}, "PBEsol against r²SCAN": {"on_each_member's_sign": {"agree": 2, "disagree": 0}, "on_each_pair's_order": {"agree": 0, "disagree": 0, "too_close_to_tell": 1}, "mean_difference": -0.1, "mean_absolute_difference_as_percent_of_the_mean_size": 0.0, "mean_absolute_difference_in_changes_between_members_as_percent_of_their_mean_size": null}}}, {"quantity": "shift from free SiMeCl3's C bonded to 3 H and Si, in eV", "methods_and_checks": ["Plane-wave PAW DFT in VASP 6.6.1, as the difference of total energies with and without a core hole, corrected on a surface for the hole's periodic images. Each functional takes the same structure, which r²SCAN+rVV10 in our DFT code relaxed, mostly from a learned potential's proposal. Each element's binding energies are tied to one measured line, so the functionals' agreement on their size shows little, and it's their changes between members that test them. The runs have a frozen core, and on our test molecules r²SCAN's 2p shifts of Al, Si, P and S were on average 6 to 7% larger than all-electron PySCF's, by up to 0.6 eV, and some metals' were off by as large a share or more. A small shift whose initial- and final-state parts nearly cancel can be off by a larger one. A member with unlike atoms of an element gives the sort that its note names. Unless the quantity names an element, that atom can be of another element from one member to the next, as the one that binds comes first. Outside metals each face has its own zero, its vacuum level, so a change of binding energy between faces includes that of their potentials, and spectra wouldn't show it as it stands. Members can differ in their site and coverage, and their own records have the known errors."], "members": [{"member": "bare Ru(0001)", "note": "1s of C in SiMeCl3, bonded to 3 H and Si; counted from free SiMeCl3's C bonded to 3 H and Si; its sort is unchecked against measurements", "r²SCAN": -1.08, "RPBE": -1.22, "PBEsol": -1.11}, {"member": "Ru(0001), with a quarter layer of O in hcp hollows (2×2)", "note": "1s of C in SiMeCl3, bonded to 3 H and Si; counted from free SiMeCl3's C bonded to 3 H and Si; its sort is unchecked against measurements", "r²SCAN": -0.93, "RPBE": -1.0, "PBEsol": -0.95}], "agreement": {"margin": 0.1, "all methods": {"on_each_member's_sign": {"agree": 2, "disagree": 0}, "on_each_pair's_order": {"agree": 1, "disagree": 0}}, "RPBE against r²SCAN": {"on_each_member's_sign": {"agree": 2, "disagree": 0}, "on_each_pair's_order": {"agree": 1, "disagree": 0}, "mean_difference": -0.105, "mean_absolute_difference_as_percent_of_the_mean_size": 10.4, "mean_absolute_difference_in_changes_between_members_as_percent_of_their_mean_size": 46.7}, "PBEsol against r²SCAN": {"on_each_member's_sign": {"agree": 2, "disagree": 0}, "on_each_pair's_order": {"agree": 1, "disagree": 0}, "mean_difference": -0.025, "mean_absolute_difference_as_percent_of_the_mean_size": 2.5, "mean_absolute_difference_in_changes_between_members_as_percent_of_their_mean_size": 6.7}}}, {"quantity": "shift from the substrate's own line, of a surface atom that the species has changed, in eV", "methods_and_checks": ["Plane-wave PAW DFT in VASP 6.6.1, as the difference of total energies with and without a core hole, corrected on a surface for the hole's periodic images. Each functional takes the same structure, which r²SCAN+rVV10 in our DFT code relaxed, mostly from a learned potential's proposal. Each element's binding energies are tied to one measured line, so the functionals' agreement on their size shows little, and it's their changes between members that test them. The runs have a frozen core, and on our test molecules r²SCAN's 2p shifts of Al, Si, P and S were on average 6 to 7% larger than all-electron PySCF's, by up to 0.6 eV, and some metals' were off by as large a share or more. A small shift whose initial- and final-state parts nearly cancel can be off by a larger one. A member with unlike atoms of an element gives the sort that its note names. Unless the quantity names an element, that atom can be of another element from one member to the next, as the one that binds comes first. Outside metals each face has its own zero, its vacuum level, so a change of binding energy between faces includes that of their potentials, and spectra wouldn't show it as it stands. Members can differ in their site and coverage, and their own records have the known errors."], "members": [{"member": "bare Ru(0001)", "note": "3d5/2 of surface Ru bonded to 9 Ru, and to Cl of the species; its sort is unchecked against measurements", "r²SCAN": -0.31, "RPBE": -0.3, "PBEsol": -0.26}, {"member": "Ru(0001), with a quarter layer of O in hcp hollows (2×2)", "note": "3d5/2 of surface Ru bonded to 9 Ru, and to Cl of the species; its sort is unchecked against measurements", "r²SCAN": -0.42, "RPBE": -0.39, "PBEsol": -0.35}], "agreement": {"margin": 0.1, "all methods": {"on_each_member's_sign": {"agree": 2, "disagree": 0}, "on_each_pair's_order": {"agree": 0, "disagree": 0, "too_close_to_tell": 1}}, "RPBE against r²SCAN": {"on_each_member's_sign": {"agree": 2, "disagree": 0}, "on_each_pair's_order": {"agree": 0, "disagree": 0, "too_close_to_tell": 1}, "mean_difference": 0.02, "mean_absolute_difference_as_percent_of_the_mean_size": 5.5, "mean_absolute_difference_in_changes_between_members_as_percent_of_their_mean_size": 18.2}, "PBEsol against r²SCAN": {"on_each_member's_sign": {"agree": 2, "disagree": 0}, "on_each_pair's_order": {"agree": 0, "disagree": 0, "too_close_to_tell": 1}, "mean_difference": 0.06, "mean_absolute_difference_as_percent_of_the_mean_size": 16.4, "mean_absolute_difference_in_changes_between_members_as_percent_of_their_mean_size": 18.2}}}]}